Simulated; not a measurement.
{"material": "V₃Ir on GaN(000-1)", "family": "contacts to nitride semiconductors", "design": {"semiconductor": "GaN", "face": "(000-1)", "contact": "V3Ir"}, "name": "V₃Ir on GaN(000-1)", "semiconductor": "GaN", "semiconductor_face": "(000-1)", "contact": "V3Ir", "contact_structure": "relaxed from COD 1523683", "contact_space_group": "Pm-3n", "spin": "none, so any magnetic order is left out", "terminating_element": null, "segregated_element": null, "method": "Periodic cells of alternating semiconductor and contact, each with two interfaces and its own orientation of the contact, which takes the strain. The learned potential PET-MAD chose each cell's endings and arrangement. Our DFT code then relaxed all but the semiconductor's middle in r²SCAN (PAW, 480 eV). A barrier joins r²SCAN's Fermi level to the bulk's HSE06 band edges through the electrostatic potential in that middle, with spin–orbit coupling in the valence edge. It is the named face's, and the interface energy is the mean of that face's and the opposite one's. The interface energy is against the bulk semiconductor and the strained contact, whose strain energy is the learned potential's, at the chemical potentials given, which are in the middle of any range that is left free, and against the pure element for any added atoms. That with no reservoir has each cell at the potentials that favour it least, of those that the two crystals allow. A relaxation has settled once its forces are under 0.12 eV/Å and the next step promises under 0.03 eV, or once they are under 0.35 eV/Å and two steps have gained under 0.03 eV.", "check_against_measurements": {"summary": "This method failed its comparison with measurements on such contacts. Against published electron barriers of 13 contacts on GaN and AlN, it was 1.16 eV off (root mean square), though studies of n-type and p-type layers differ by more than that among themselves. Within one study, the difference between two contacts was 1.00 eV off, which is worse than the 0.42 eV of predicting none. AlGaN₂, BN, most compounds and interface energies are unchecked. That comparison came before the search was made to favour stoichiometric faces, and a rerun of most of its cases was still worse than predicting none. The calculated gaps of GaN and AlN are 3.15 and 5.61 eV, against a measured 3.43 (Liu et al., MRS Proceedings) and 6.02 (Physical Review B 82, 075208, 2010). So these values are this method's, and aren't known to be a real contact's.", "properties": {}}, "notes": ["with one cell, the barrier is that of the arrangement found, and another search could give a different one", "on this polar face the barrier is rough, as the potential's slope in the semiconductor's middle is followed in a straight line to the face", "every interface is clean and at 0 K; the search lets the outer 3 to 4 Å of each crystal mix, which for a reactive metal can take up most or all of the contact, as that may be only 11 Å thick", "the search is short and can miss the lowest arrangement, and the barriers have no image lowering or band bending", "the k-mesh is shifted to leave out the zone's centre, so states at a band's very edge aren't sampled; a negative barrier means that the Fermi level lies in the band, and its size is rough", "VASP supplied the band edges' small steps from the k-mesh to the true extrema, and the spin–orbit shift", "in choosing the cells, any more or less N than a stoichiometric face has was priced at whichever end of the semiconductor's range of chemical potentials favours it least", "the search could add or remove outer atoms, so the element that meets the contact needn't be the one that usually ends this face"], "caution": "Some of these results are doubtful; see the notes after them.", "electron_barrier_eV": 0.95, "hole_barrier_eV": 2.2, "hse06_band_gap_eV": 3.15, "interface_energy_J_per_m2": 1.25, "interface_energy_with_no_reservoir_J_per_m2": 2.18, "values_are": "means over the cells", "cells_without_a_result": 0, "barrier_standard_error_eV": 0.27, "barrier_standard_error_is": "from the 0.27 eV by which such a contact's cells usually scatter", "chemical_potentials_against_the_elements_eV": {"Ga": -0.65, "N": -0.65, "V": -0.38, "Ir": -1.13}, "cells": [{"contact_face": "(111)", "contact_strains_percent": [-5.2, -5.2], "area_angstrom2": 35.2, "formula": "Ga32Ir8N36V28", "electron_barrier_eV": 0.95, "hole_barrier_eV": 2.2, "interface_energy_J_per_m2": 1.25, "rough_electron_barrier_at_the_opposite_face_eV": -0.35, "k_mesh": [6, 6, 1], "largest_force_eV_per_angstrom": 0.071, "relaxation_settled": true, "thickest_mixed_layer_angstrom": 0.0, "contact_atoms": 36, "contact_atoms_over_3.6_angstrom_from_the_semiconductors": 23, "structure_from_the_learned_potential": {"lattice_angstrom": [[6.377, 0.0, 0.0], [3.188, 5.523, 0.0], [-3.194, -1.83, 35.097]], "species": ["V", "V", "V", "Ir", "V", "V", "V", "V", "V", "V", "N", "N", "N", "V", "N", "Ga", "N", "Ga", "N", "Ga", "Ga", "N", "N", "Ga", "Ga", "Ga", "Ga", "N", "N", "N", "N", "Ga", "Ga", "Ga", "Ga", "N", "N", "N", "N", "Ga", "Ga", "Ga", "Ga", "N", "N", "N", "N", "Ga", "Ga", "Ga", "Ga", "N", "N", "N", "N", "Ga", "Ga", "Ga", "Ga", "N", "N", "N", "N", "Ga", "Ga", "Ga", "Ga", "N", "N", "N", "N", "Ga", "Ga", "Ga", "Ga", "N", "N", "N", "N", "Ir", "V", "V", "V", "Ir", "V", "V", "V", "Ir", "V", "V", "V", "Ir", "V", "V", "V", "Ir", "V", "V", "V", "Ir", "V", "V", "V", "Ir"], "cartesian_positions_angstrom": [[2.416, 0.424, -13.549], [5.55, 3.214, -13.547], [3.207, 4.628, -13.549], [4.786, 0.916, -12.863], [7.221, 1.374, -12.108], [7.157, 4.096, -12.106], [3.17, 2.797, -12.106], [3.133, 0.407, -10.752], [5.172, 2.601, -10.746], [9.243, 5.262, -10.748], [1.3, 0.825, -10.136], [6.45, 3.976, -10.134], [3.415, 3.465, -10.132], [7.974, 2.755, -10.117], [4.782, 0.915, -9.904], [3.268, 3.648, -8.106], [1.594, 2.758, -7.603], [4.784, 0.917, -8.008], [3.174, 5.466, -7.451], [1.53, 0.863, -8.105], [6.364, 3.762, -8.106], [4.836, 2.771, -7.451], [3.151, 0.036, -7.449], [-0.002, -0.017, -5.48], [1.595, 2.761, -5.522], [3.177, 0.009, -5.48], [4.799, 2.766, -5.479], [4.783, 0.918, -4.895], [6.391, 3.687, -4.896], [1.582, 0.928, -4.896], [3.187, 3.665, -4.896], [4.783, 0.92, -2.917], [6.377, 3.682, -2.917], [1.594, 0.92, -2.917], [3.188, 3.682, -2.917], [0.0, 0.0, -2.277], [1.594, 2.761, -2.277], [3.188, 0.0, -2.277], [4.783, 2.761, -2.277], [0.0, 0.0, -0.32], [1.594, 2.761, -0.32], [3.188, 0.0, -0.32], [4.783, 2.761, -0.32], [4.783, 0.92, 0.32], [6.377, 3.682, 0.32], [1.594, 0.92, 0.32], [3.188, 3.682, 0.32], [4.783, 0.92, 2.277], [6.377, 3.682, 2.277], [1.594, 0.92, 2.277], [3.188, 3.682, 2.277], [0.0, 0.0, 2.917], [1.594, 2.761, 2.917], [3.188, 0.0, 2.917], [4.783, 2.761, 2.917], [-0.002, 0.008, 4.865], [1.595, 2.764, 4.859], [3.194, 0.003, 4.865], [4.781, 2.76, 4.865], [4.783, 0.923, 5.529], [6.377, 3.68, 5.507], [1.598, 0.925, 5.506], [3.185, 3.687, 5.506], [3.186, 3.699, 7.443], [1.607, 0.92, 7.443], [6.368, 3.678, 7.444], [4.783, 0.925, 7.485], [4.766, 2.784, 8.103], [7.971, 2.765, 8.105], [0.024, 0.009, 8.104], [6.368, 5.503, 8.104], [1.596, 2.766, 10.034], [4.727, 2.797, 10.046], [0.054, 0.039, 10.048], [6.38, 5.464, 10.049], [4.783, 0.926, 10.478], [3.144, 3.735, 10.737], [6.359, 3.622, 10.737], [1.659, 0.941, 10.738], [4.783, 0.928, 12.532], [6.401, 3.112, 12.631], [2.683, 3.952, 12.634], [2.073, 1.228, 12.636], [4.785, 4.602, 13.764], [7.217, 5.051, 14.333], [3.952, 2.276, 14.336], [6.367, 0.964, 14.335], [7.97, 2.764, 14.95], [3.164, 4.597, 15.809], [2.398, 0.487, 15.807], [5.597, 3.208, 15.812], [4.781, 0.923, 16.513], [7.188, 1.394, 17.195], [3.169, 2.772, 17.196], [7.175, 4.126, 17.198], [4.781, 4.606, 17.95], [3.192, 0.925, 18.658], [5.578, 2.3, 18.66], [8.764, 5.07, 18.66], [7.97, 2.766, 19.366], [3.978, 3.221, 20.104], [6.38, 4.602, 20.103], [0.797, 0.472, 20.107], [4.78, 0.924, 20.818]]}, "structure_relaxed_in_r2scan": {"lattice_angstrom": [[6.377, 0.0, 0.0], [3.188, 5.523, 0.0], [-3.165, -1.848, 35.162]], "species": ["V", "V", "V", "Ir", "V", "V", "V", "V", "V", "V", "N", "N", "N", "V", "N", "Ga", "N", "Ga", "N", "Ga", "Ga", "N", "N", "Ga", "Ga", "Ga", "Ga", "N", "N", "N", "N", "Ga", "Ga", "Ga", "Ga", "N", "N", "N", "N", "Ga", "Ga", "Ga", "Ga", "N", "N", "N", "N", "Ga", "Ga", "Ga", "Ga", "N", "N", "N", "N", "Ga", "Ga", "Ga", "Ga", "N", "N", "N", "N", "Ga", "Ga", "Ga", "Ga", "N", "N", "N", "N", "Ga", "Ga", "Ga", "Ga", "N", "N", "N", "N", "Ir", "V", "V", "V", "Ir", "V", "V", "V", "Ir", "V", "V", "V", "Ir", "V", "V", "V", "Ir", "V", "V", "V", "Ir", "V", "V", "V", "Ir"], "cartesian_positions_angstrom": [[2.408, 0.41, -13.613], [5.513, 3.263, -13.576], [3.225, 4.645, -13.592], [4.784, 0.932, -12.935], [7.188, 1.381, -12.147], [7.176, 4.132, -12.131], [3.16, 2.78, -12.126], [3.164, 0.41, -10.798], [5.167, 2.596, -10.808], [9.24, 5.29, -10.803], [1.344, 0.817, -10.109], [6.422, 3.955, -10.106], [3.406, 3.514, -10.108], [7.98, 2.755, -10.203], [4.793, 0.928, -9.907], [3.268, 3.657, -8.132], [1.596, 2.76, -7.58], [4.783, 0.921, -8.022], [3.173, 5.473, -7.437], [1.532, 0.863, -8.131], [6.36, 3.758, -8.132], [4.832, 2.773, -7.436], [3.153, 0.034, -7.439], [0.001, -0.015, -5.49], [1.597, 2.762, -5.548], [3.178, 0.01, -5.492], [4.8, 2.769, -5.49], [4.785, 0.921, -4.876], [6.396, 3.687, -4.881], [1.585, 0.933, -4.881], [3.187, 3.667, -4.88], [4.783, 0.92, -2.917], [6.377, 3.682, -2.917], [1.594, 0.92, -2.917], [3.188, 3.682, -2.917], [0.0, 0.0, -2.277], [1.594, 2.761, -2.277], [3.188, 0.0, -2.277], [4.783, 2.761, -2.277], [0.0, 0.0, -0.32], [1.594, 2.761, -0.32], [3.188, 0.0, -0.32], [4.783, 2.761, -0.32], [4.783, 0.92, 0.32], [6.377, 3.682, 0.32], [1.594, 0.92, 0.32], [3.188, 3.682, 0.32], [4.783, 0.92, 2.277], [6.377, 3.682, 2.277], [1.594, 0.92, 2.277], [3.188, 3.682, 2.277], [0.0, 0.0, 2.917], [1.594, 2.761, 2.917], [3.188, 0.0, 2.917], [4.783, 2.761, 2.917], [-0.001, 0.008, 4.876], [1.595, 2.764, 4.87], [3.194, 0.002, 4.876], [4.78, 2.761, 4.876], [4.784, 0.924, 5.523], [6.377, 3.68, 5.498], [1.6, 0.925, 5.498], [3.186, 3.688, 5.498], [3.181, 3.698, 7.452], [1.605, 0.921, 7.451], [6.366, 3.674, 7.453], [4.778, 0.924, 7.498], [4.762, 2.783, 8.093], [7.969, 2.764, 8.09], [0.021, 0.01, 8.092], [6.366, 5.501, 8.091], [1.595, 2.763, 10.049], [4.715, 2.799, 10.06], [0.058, 0.058, 10.058], [6.378, 5.457, 10.06], [4.776, 0.929, 10.48], [3.131, 3.748, 10.73], [6.356, 3.61, 10.723], [1.669, 0.945, 10.731], [4.775, 0.921, 12.527], [6.38, 3.081, 12.63], [2.673, 4.014, 12.625], [2.092, 1.22, 12.663], [4.783, 4.585, 13.72], [7.227, 5.046, 14.383], [3.951, 2.257, 14.373], [6.376, 0.968, 14.389], [7.98, 2.762, 14.944], [3.183, 4.598, 15.807], [2.409, 0.461, 15.796], [5.592, 3.221, 15.786], [4.793, 0.922, 16.548], [7.189, 1.404, 17.217], [3.179, 2.76, 17.196], [7.217, 4.115, 17.209], [4.794, 4.602, 17.941], [3.208, 0.912, 18.677], [5.594, 2.306, 18.672], [8.784, 5.067, 18.68], [7.991, 2.758, 19.379], [4.022, 3.208, 20.125], [6.402, 4.623, 20.11], [0.807, 0.449, 20.128], [4.805, 0.914, 20.844]]}}], "notes_on_the_results": {"notes": ["in cell 1 the two interfaces together hold much more N than the semiconductor's formula gives, as the search could add and remove atoms; a real contact with less N to draw on could have another barrier", "the search could add or remove atoms at the chemical potentials given, as if from a reservoir, and the interface energy includes what that gained; had the two crystals been their only source, with pure elements left over, the same cells would give 2.18 J/m², or less if those elements reacted in turn"]}, "run_times": ["structure search with the learned potential PET-MAD (104 atoms): 425 s on 16 vCPUs (Intel Xeon).", "r²SCAN relaxation in our DFT code (104 atoms): 135 s on 16 vCPUs (Intel Xeon).", "r²SCAN single point in our DFT code (104 atoms): 1,030 s on 16 vCPUs (AMD EPYC)."]}